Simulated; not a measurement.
{"material": "amorphous SiO₂/largely crystalline HfO₂ with an oxide layer of 75% Yb and 25% Mg", "family": "dipole layers between amorphous silica and largely crystalline hafnia", "design": {"dopant": "Mg", "codopant": "Yb", "share": 75}, "added_cations_1e14_per_cm2": {"Mg": 1.81, "Yb": 5.44}, "method": "Learned potentials made this structure. NEP89 quenched the two films, and PET-MAD relaxed them, and then, with every mass set to 25 u, melted the middle of the stack at 5000 K, held it at 3200 K for 4.5 ps, cooled it to 1400 K in 9 ps and then to 100 K, and relaxed it. r²SCAN in VASP at 420 eV (PAW, Γ point, dipole correction) then relaxed it for up to 12 steps, towards 0.12 eV/Å. Atoms tagged 0 stayed where the potentials put them, and those tagged 2 moved as one body. A threshold shift is the vacuum step of a blank, which is the same stack with a layer of HfO₂, less this stack's. The learned potential is poor for open 4f shells, so it melted Lu in place of Yb, and only the DFT relaxation tells the two apart. There Yb is trivalent, with its 4f electrons held in the core, so their levels are left out of the gap. Our DFT code has no PAW file of Eu, Gd or Yb with 4f in the core, so VASP calculated these cells. The undoped ones are our DFT code's.", "check_against_measurements": "This method missed its check: for six elements, differences between mean shifts were 0.32 V off, where 0.25 was allowed and predicting no change gives 0.44. That supports a large change's direction, and not its size. The other quantities are unchecked. No measured shift was compared for Yb.", "limits": "There is no silicon channel, gate metal or fixed charge, and the layer was put at the interface by hand. The potentials have no explicit long-range electrostatics. PET-MAD's energies favour large dipoles more than r²SCAN's do, so it probably exaggerates differences between layers. The slab's free faces can set its gap. The melt's height is fixed by an assumed volume for each oxide, which the added thickness mostly repeats.", "note": "This is one small glass. Its step scatters from glass to glass by 0.6 to 1.2 V, depending on the layer, so only the mean of many is a prediction. A state's shares are of its weight inside VASP's PAW spheres, and another division would give other shares.", "zero_of_the_shifts": "The blank only adds HfO₂ to HfO₂, which should shift nothing, yet its vacuum step lies 0.26 ± 0.05 V from that of the stack with no layer, for an unknown cause. So the zero of these shifts is unsure by about that much, and those from the blank were mostly more negative than the measured ones.", "threshold_shift_of_all_cells_V": {"mean": -0.277, "standard_error": 0.067, "cells": 126, "mean_from_the_stack_with_no_layer": -0.003}, "r2SCAN": {"vacuum_step_hafnia_less_silica_eV": -1.197, "slab_gap_eV": 3.758, "highest_filled_state_shares": {"Si": 0.0, "O": 0.91, "Hf": 0.01, "Yb": 0.08, "Mg": 0.0}, "lowest_empty_state_shares": {"Si": 0.0, "O": 0.15, "Hf": 0.85, "Yb": 0.0, "Mg": 0.0}, "threshold_shift_V": -0.945, "largest_force_left_eV_per_angstrom": 0.316, "dopants": {"Mg": {"effective_coordination_number": 3.78, "oxygen_bond_angstrom": 1.977, "share_of_its_oxygens_on_Si": 0.75, "share_of_its_oxygens_on_Hf": 0.38}, "Yb": {"effective_coordination_number": 5.03, "oxygen_bond_angstrom": 2.186, "share_of_its_oxygens_on_Si": 0.4, "share_of_its_oxygens_on_Hf": 0.6}}, "Si_O_Si_bridges": 40, "oxygens_on_one_Si": 16, "O_O_bonds": 0}, "structure_from_the_learned_potentials": {"cell_angstrom": [10.5, 10.5, 29.0], "elements": "Si Si O O O Si O Si Si O O Si O O Si O O O O O O Si O O Si Si Si Si O O O Si O O O O Si O Si O O O O O Si O O O Si O O Si O Si O O Si O O O Si O Si O O O O O Si O Si O Hf O Hf O O O O O O O O O Hf Hf Hf Hf O O O O O O O Hf Hf Hf O O O O O Hf Hf O O O O Hf O Hf O O O Hf O Hf Hf O Hf O O Hf O O O O Hf Hf Hf O Hf O O O O O Hf O Hf O O O O O O Yb Yb O Yb Mg O Mg Yb O O Yb Yb O O O O", "tags": "1101001110111000010010110100001001100010000000110111110001011111001110111111111111212121212221121122212222212222121221221212122121211121211112221111111111111111111", "positions_angstrom": [[9.186, 7.319, 12.091], [5.706, 7.527, 9.66], [6.332, 1.3, 5.368], [3.752, 1.392, 14.774], [5.314, 8.679, 8.576], [4.929, 1.329, 6.222], [3.69, 0.904, 12.337], [8.525, 4.615, 10.656], [10.195, 0.935, 13.044], [9.841, 3.925, 7.095], [0.643, 1.574, 14.222], [5.522, 7.059, 14.05], [1.812, 3.158, 11.357], [1.359, 10.039, 5.615], [8.41, 9.022, 7.562], [3.289, 8.158, 5.795], [5.456, 6.79, 6.591], [8.622, 8.836, 11.804], [3.045, 9.826, 7.808], [9.927, 9.384, 7.133], [4.563, 6.436, 10.176], [8.284, 3.799, 7.557], [1.867, 0.818, 10.288], [2.262, 9.421, 16.245], [10.483, 0.13, 6.26], [1.26, 8.55, 12.628], [7.74, 1.018, 6.142], [6.879, 6.454, 7.286], [4.402, 2.863, 6.302], [0.426, 1.409, 7.13], [10.234, 1.578, 11.533], [3.821, 6.833, 6.574], [3.861, 0.31, 5.532], [3.393, 1.145, 17.438], [2.474, 3.28, 15.966], [8.003, 7.577, 6.957], [0.567, 2.962, 7.521], [3.082, 6.84, 8.052], [0.94, 2.114, 10.504], [7.867, 2.301, 7.129], [8.279, 9.181, 9.154], [9.19, 0.723, 5.389], [6.716, 6.516, 8.905], [3.444, 5.372, 5.948], [4.472, 10.071, 8.581], [1.948, 3.514, 6.947], [8.65, 0.821, 13.526], [4.244, 10.357, 10.122], [2.856, 9.693, 6.177], [1.817, 7.964, 14.012], [6.073, 1.767, 13.547], [3.349, 5.78, 9.268], [6.374, 8.342, 10.847], [3.695, 2.19, 16.194], [8.104, 3.951, 9.149], [0.556, 2.949, 9.139], [3.469, 4.04, 6.897], [0.332, 9.872, 13.147], [7.447, 10.14, 6.924], [8.432, 6.234, 11.103], [4.444, 1.903, 13.38], [2.404, 9.169, 11.669], [1.202, 4.67, 11.444], [1.229, 4.96, 13.036], [3.98, 4.497, 8.402], [5.157, 0.792, 7.755], [2.14, 5.491, 10.326], [7.265, 0.434, 10.904], [3.038, 0.072, 11.149], [7.414, 4.981, 6.861], [7.61, 9.434, 10.641], [10.138, 4.49, 10.944], [7.488, 6.782, 19.398], [9.316, 3.558, 13.896], [2.273, 9.575, 18.281], [5.562, 5.901, 18.588], [9.367, 7.732, 19.829], [5.26, 2.75, 16.314], [5.584, 0.481, 19.077], [10.316, 4.666, 15.981], [7.823, 4.896, 18.981], [9.329, 2.438, 19.878], [2.363, 9.731, 23.623], [5.932, 8.066, 19.965], [2.36, 3.047, 22.098], [2.071, 4.345, 17.852], [5.86, 8.296, 22.103], [9.473, 9.017, 17.827], [4.111, 6.893, 21.617], [4.207, 3.43, 12.944], [9.362, 9.727, 23.628], [7.61, 9.415, 21.811], [2.36, 1.671, 23.57], [7.743, 7.796, 17.669], [4.004, 3.612, 18.223], [4.113, 0.382, 23.195], [2.82, 7.549, 15.711], [7.43, 1.378, 19.503], [2.361, 6.921, 23.573], [0.611, 9.414, 21.808], [0.614, 6.894, 21.616], [6.421, 8.355, 13.874], [0.611, 4.164, 21.805], [5.861, 3.048, 22.098], [7.612, 0.38, 23.196], [2.359, 4.48, 23.624], [7.609, 6.895, 21.617], [8.994, 7.114, 13.683], [4.11, 1.644, 21.614], [7.611, 5.631, 23.196], [0.613, 1.643, 21.612], [9.361, 3.047, 22.097], [5.9, 2.91, 19.874], [5.862, 4.476, 23.627], [0.791, 8.014, 17.958], [4.111, 5.631, 23.199], [7.612, 1.643, 21.613], [0.706, 3.688, 14.532], [0.612, 5.63, 23.196], [9.362, 6.918, 23.571], [0.726, 1.652, 19.488], [4.111, 4.165, 21.81], [0.343, 10.478, 18.407], [9.361, 8.297, 22.102], [2.515, 0.453, 19.717], [4.114, 9.417, 21.806], [9.361, 1.667, 23.566], [0.23, 5.143, 18.707], [2.362, 8.297, 22.101], [4.024, 1.844, 19.372], [0.612, 0.382, 23.194], [7.558, 2.324, 17.771], [4.145, 7.048, 19.438], [2.619, 5.743, 19.347], [5.86, 9.725, 23.632], [4.021, 8.423, 17.944], [9.362, 4.478, 23.625], [8.082, 10.174, 18.745], [6.09, 4.021, 17.948], [9.698, 9.409, 15.9], [0.802, 6.788, 19.533], [5.862, 1.665, 23.565], [7.612, 4.165, 21.808], [5.858, 6.916, 23.573], [2.316, 5.934, 16.634], [0.309, 7.506, 11.812], [2.27, 2.961, 19.973], [5.42, 4.922, 12.283], [8.458, 5.253, 14.756], [6.932, 10.376, 15.973], [6.138, 9.4, 17.71], [7.476, 1.863, 12.133], [7.42, 3.864, 11.593], [0.879, 10.183, 15.176], [9.283, 3.845, 17.804], [7.457, 4.305, 16.367], [0.684, 2.75, 17.841], [7.054, 1.922, 15.519], [8.128, 9.305, 14.358], [6.461, 5.659, 13.996], [4.471, 6.654, 12.899], [4.728, 7.274, 15.467], [2.375, 8.22, 19.985]]}, "structure_after_r2SCAN": {"cell_angstrom": [10.5, 10.5, 29.0], "elements": "Si Si O O O Si O Si Si O O Si O O Si O O O O O O Si O O Si Si Si Si O O O Si O O O O Si O Si O O O O O Si O O O Si O O Si O Si O O Si O O O Si O Si O O O O O Si O Si O Hf O Hf O O O O O O O O O Hf Hf Hf Hf O O O O O O O Hf Hf Hf O O O O O Hf Hf O O O O Hf O Hf O O O Hf O Hf Hf O Hf O O Hf O O O O Hf Hf Hf O Hf O O O O O Hf O Hf O O O O O O Yb Yb O Yb Mg O Mg Yb O O Yb Yb O O O O", "tags": "1101001110111000010010110100001001100010000000110111110001011111001110111111111111212121212221121122212222212222121221221212122121211121211112221111111111111111111", "positions_angstrom": [[9.235, 7.546, 12.022], [5.718, 7.547, 9.65], [6.332, 1.3, 5.368], [3.736, 1.997, 14.595], [5.314, 8.679, 8.576], [4.929, 1.329, 6.222], [3.72, 1.107, 12.268], [8.574, 4.739, 10.609], [10.162, 1.142, 12.928], [9.841, 3.925, 7.095], [0.573, 1.87, 14.074], [5.514, 7.401, 13.853], [1.828, 3.21, 11.337], [1.359, 10.039, 5.615], [8.41, 9.022, 7.562], [3.289, 8.158, 5.795], [5.456, 6.79, 6.591], [8.654, 9.046, 11.711], [3.045, 9.826, 7.808], [9.927, 9.384, 7.133], [4.582, 6.444, 10.143], [8.284, 3.799, 7.557], [1.901, 0.868, 10.264], [2.389, 10.086, 16.032], [10.483, 0.13, 6.26], [1.287, 8.758, 12.632], [7.74, 1.018, 6.142], [6.879, 6.454, 7.286], [4.402, 2.863, 6.302], [0.426, 1.409, 7.13], [10.194, 1.717, 11.406], [3.821, 6.833, 6.574], [3.861, 0.31, 5.532], [3.54, 1.798, 17.219], [2.539, 3.901, 15.794], [8.003, 7.577, 6.957], [0.567, 2.962, 7.521], [3.082, 6.84, 8.052], [0.978, 2.158, 10.477], [7.867, 2.301, 7.129], [8.279, 9.181, 9.154], [9.19, 0.723, 5.389], [6.716, 6.516, 8.905], [3.444, 5.372, 5.948], [4.472, 10.071, 8.581], [1.948, 3.514, 6.947], [8.601, 1.03, 13.332], [4.28, 10.397, 10.113], [2.856, 9.693, 6.177], [1.801, 8.296, 14.076], [6.067, 2.063, 13.365], [3.345, 5.781, 9.268], [6.4, 8.349, 10.833], [3.822, 2.85, 15.975], [8.104, 3.951, 9.149], [0.556, 2.949, 9.139], [3.469, 4.04, 6.897], [0.352, 10.118, 13.03], [7.447, 10.14, 6.924], [8.526, 6.378, 11.078], [4.454, 2.249, 13.164], [2.486, 9.297, 11.706], [1.2, 4.702, 11.443], [1.039, 4.946, 13.043], [3.98, 4.497, 8.402], [5.157, 0.792, 7.755], [2.153, 5.539, 10.345], [7.145, 0.519, 10.742], [3.093, 0.181, 11.141], [7.414, 4.981, 6.861], [7.562, 9.521, 10.588], [10.176, 4.593, 10.849], [7.519, 7.424, 19.16], [9.004, 3.538, 14.592], [2.319, 10.262, 18.03], [5.631, 6.542, 18.442], [9.436, 8.422, 19.555], [5.39, 3.408, 16.014], [5.667, 1.176, 18.868], [10.361, 5.376, 15.746], [7.912, 5.559, 18.853], [9.394, 3.134, 19.581], [2.417, 10.45, 23.316], [5.948, 8.767, 19.677], [2.414, 3.766, 21.791], [2.154, 4.949, 17.757], [5.914, 9.015, 21.797], [9.506, 9.66, 17.663], [4.165, 7.612, 21.311], [4.254, 3.712, 12.536], [9.416, 10.446, 23.321], [7.664, 10.134, 21.504], [2.414, 2.39, 23.263], [7.771, 8.479, 17.478], [4.103, 4.252, 17.969], [4.167, 1.101, 22.888], [2.969, 8.137, 15.712], [7.501, 2.111, 19.216], [2.415, 7.64, 23.266], [0.665, 10.133, 21.501], [0.668, 7.612, 21.31], [6.392, 8.714, 13.652], [0.665, 4.883, 21.498], [5.915, 3.767, 21.791], [7.666, 1.099, 22.889], [2.413, 5.198, 23.318], [7.663, 7.614, 21.31], [9.006, 7.46, 13.618], [4.164, 2.362, 21.307], [7.665, 6.35, 22.89], [0.667, 2.362, 21.305], [9.415, 3.766, 21.791], [5.969, 3.599, 19.616], [5.916, 5.195, 23.32], [0.864, 8.684, 17.7], [4.165, 6.35, 22.892], [7.666, 2.362, 21.306], [0.654, 3.926, 14.731], [0.666, 6.349, 22.889], [9.416, 7.637, 23.264], [0.763, 2.32, 19.183], [4.165, 4.884, 21.503], [0.403, 11.134, 18.155], [9.415, 9.016, 21.795], [2.559, 1.162, 19.449], [4.168, 10.136, 21.5], [9.415, 2.386, 23.26], [0.314, 5.772, 18.499], [2.416, 9.016, 21.794], [4.113, 2.5, 19.11], [0.666, 1.101, 22.887], [7.599, 3.051, 17.472], [4.176, 7.675, 19.18], [2.662, 6.379, 19.265], [5.914, 10.444, 23.325], [4.043, 9.008, 17.64], [9.416, 5.196, 23.318], [8.151, 10.9, 18.503], [6.161, 4.715, 17.688], [9.708, 9.911, 15.731], [0.877, 7.449, 19.258], [5.916, 2.384, 23.258], [7.666, 4.884, 21.501], [5.912, 7.635, 23.266], [2.482, 6.569, 16.681], [0.363, 7.702, 11.798], [2.292, 3.656, 19.645], [5.464, 5.25, 12.089], [8.436, 5.624, 14.584], [6.971, 10.85, 15.778], [6.175, 10.033, 17.559], [7.393, 1.975, 11.924], [7.512, 4.026, 11.608], [0.897, 10.532, 14.993], [9.313, 4.573, 17.562], [7.497, 5.348, 16.347], [0.707, 3.375, 17.491], [7.212, 2.353, 15.232], [8.088, 9.612, 14.269], [6.483, 6.021, 13.782], [4.458, 6.955, 12.728], [4.781, 7.62, 15.295], [2.441, 8.914, 19.699]]}, "run_times": ["melt and quench of 2 cells with the learned potential PET-MAD, 64 runs (163 atoms): 2,110 to 5,695 s each on 4 vCPUs (AMD EPYC, Intel Xeon).", "r²SCAN relaxation in VASP, 128 runs (163 atoms): 940 to 15,876 s each on 16 vCPUs (AMD EPYC, Intel Xeon).", "HSE06 single point in VASP, 4 runs (163 atoms): 1,570 to 2,206 s each on 16 vCPUs (AMD EPYC)."]}